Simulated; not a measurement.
{"formula": "CaHgO2", "space_group": "R-3m", "property": "band gap", "method": {"name": "HSE06, without phonons or spin–orbit coupling, but for the values that name the coupling", "program": "dft", "known_error": "In our tests on 150 semiconductors to which it gave 1 to 4 eV, HSE06 missed the measured gap by 0.3 eV on average, and was up to about 1 eV too narrow in ionic ones."}, "notes": ["The change that spin–orbit coupling makes to the gap is from HSE06 made self-consistent with it.", "In our tests on 16 gaps under 4 eV, HSE06 with the coupling was 0.2 eV narrower than measured on average, and it can be 1 eV narrower in an ionic crystal.", "Coordinates of k are in the reciprocal axes of the conventional cell."], "values": {"band_gap_eV": 3.84, "gap_type": "indirect", "valence_top_at": "zone-boundary point k = (0, 0, 1.5)", "conduction_bottom_at": "zone-boundary point k = (0.5, 0, 0.5)", "least_direct_gap_eV": 4.25, "least_direct_gap_at": "zone-boundary point k = (0.5, 0, 0.5)", "band_gap_with_spin_orbit_eV": 3.74, "least_direct_gap_with_spin_orbit_eV": 4.18}, "structure": {"cell": {"a": 3.575, "c": 18.699}, "sites": [["Ca", "3a", 0, 0, 0], ["Hg", "3b", 0, 0, 0.5], ["O", "6c", 0, 0, 0.3949]], "relaxed_in": "r²SCAN", "starting_structure": "a calculated one from the Materials Project"}, "ground_state": {"method": "r²SCAN", "program": "dft", "energy_above_hull_meV_per_atom": 0, "band_gap_eV": 2.82, "band_gap_with_spin_orbit_eV": 2.8, "magnetic_order": "none"}, "run_times": {"this_property": ["HSE06 single point with band energies, 2 runs (4 atoms): 6 s (50 k-points, bands at 1 k-point) and 11 s (196 k-points, bands at 3 k-points) on 16 vCPUs (AMD EPYC).", "HSE06+SOC single point with band energies (4 atoms, 50 k-points, bands at 1 k-point): 20 s on 16 vCPUs (AMD EPYC).", "Together these used 9.9 vCPU-minutes."]}}